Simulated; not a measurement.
{"formula": "Ge5SbTe4", "space_group": "I4/mmm", "property": "relaxed structure and formation energy", "method": {"name": "r²SCAN+rVV10", "program": "dft", "known_error": "On compounds with a large volume per atom in our tests, it missed measured formation enthalpies by 0.06 eV per atom and volumes by 1.7% on average. Its competing phases and elements may have used one too. Put on one zero, their energies agreed within 0.13 meV per atom in nine of ten, but about one magnetic run in fifty ended in another state."}, "notes": ["A learned potential took the relaxation's first steps, and DFT finished it. No distortion of lower symmetry was looked for, except any that an order of spins or orbitals brings, so the crystal may be unstable against one.", "The values with spin–orbit coupling rest on a further run, with no atom moved. All the others leave it out.", "The hull is built from a list of measured and predicted phases of these elements, in the same method. Most of those were relaxed by a learned potential and then loosely by DFT, which in a few left the potential's cell as it was.", "The states at the Fermi level are averaged over about 0.1 eV.", "A label such as Ge1 counts that element's sites, in the structure's order.", "The formation energy is relative to diamond Ge, rhombohedral Sb and trigonal Te.", "Our list of phases has no other structure of this formula, so none was compared."], "structure": {"cell": {"a": 4.144, "c": 29.729}, "sites": [["Ge", "2a", 0, 0, 0], ["Ge", "4e", 0, 0, 0.2014], ["Ge", "4e", 0, 0, 0.4028], ["Sb", "2b", 0, 0, 0.5], ["Te", "4e", 0, 0, 0.1002], ["Te", "4e", 0, 0, 0.2998]], "relaxed_in": "r²SCAN+rVV10", "before_relaxation": {"source": "a guess, made by putting other elements into a known structure and scaling its cell", "space_group": "I4/mmm", "cell": {"a": 4.204, "c": 30.177}, "sites": [["Ge", "2a", 0, 0, 0], ["Ge", "4e", 0, 0, 0.2008], ["Ge", "4e", 0, 0, 0.403], ["Sb", "2b", 0, 0, 0.5], ["Te", "4e", 0, 0, 0.1005], ["Te", "4e", 0, 0, 0.3003]]}}, "values": {"formation_energy_eV_per_atom": 0.032, "energy_above_hull_meV_per_atom": 100, "cohesive_energy_eV_per_atom": 3.28, "band_gap_eV": 0.0, "states_at_fermi_level_per_eV_per_atom": 0.28, "unenhanced_sommerfeld_coefficient_mJ_per_K2_per_mol_of_atoms": 0.66, "density_g_per_cm3": 6.47, "volume_Å3_per_atom": 25.53, "magnetic_order": "none", "formation_energy_with_spin_orbit_eV_per_atom": 0.037, "band_gap_with_spin_orbit_eV": 0.0, "states_at_fermi_level_with_spin_orbit_per_eV_per_atom": 0.28, "dimensions_of_bonding": 3, "is_polar": false, "nearest_neighbours_Å": {"Ge–Sb": 2.89, "Ge–Te": 2.93}, "neighbours": {"Ge1": "4 Sb at 2.93 Å and 2 Te at 2.98 Å", "Ge2": "6 Te (5 at 2.93 and 1 at 3.01 Å) [GeTe₆ octahedron]", "Ge3": "1 Sb at 2.89 Å and 5 Te (4 at 2.93 and 1 at 3.06 Å)", "Sb": "6 Ge (2 at 2.89 and 4 at 2.93 Å) [octahedron]", "Te1": "6 Ge (4 at 2.93, 1 at 2.98 and 1 at 3.01 Å)", "Te2": "6 Ge (5 at 2.93 and 1 at 3.06 Å)"}, "lowest_mixture_of_other_formulas": [{"formula": "GeSbTe3", "space_group": "R-3", "share_of_atoms": 0.5, "formation_energy_eV_per_atom": -0.108, "structure_is_by_analogy": true}, {"formula": "Ge", "share_of_atoms": 0.3}, {"formula": "GeTe", "space_group": "R-3m", "share_of_atoms": 0.2, "formation_energy_eV_per_atom": -0.069, "structure_is_from": "Alexandria"}], "energy_above_that_mixture_meV_per_atom": 100}, "notes_on_the_results": {"notes": ["Through its 2 Te, Ge1 shares corners with 10 Ge (Ge–Te–Ge 88 to 180°). Through its 6 Te, Ge2 shares edges with 12 Ge, and corners with 6 Ge (Ge–Te–Ge 179 to 180°). Through its 5 Te, Ge3 shares edges with 8 Ge, and corners with 9 Ge (Ge–Te–Ge 88 to 180°). That count leaves out Sb.", "No lower state came from starting with parallel or opposed spins."]}, "run_times": {"relaxation_and_ground_state": ["The learned potential PET-MAD, first guess at the structure, which DFT may not use (10 atoms): 10 s on 4 vCPUs (Intel Xeon).", "r²SCAN+rVV10 single point, 6 runs (10 atoms): from 10 s (144 k-points, light settings) to 19 s (400 k-points) on 4 vCPUs (AMD EPYC), summing to 75 s.", "r²SCAN+rVV10 single point, 3 runs (20 atoms, spin-polarised, light settings): from 12 s (72 k-points) to 17 s (100 k-points) on 16 vCPUs (AMD EPYC), summing to 42 s.", "r²SCAN+rVV10 relaxation (10 atoms, 243 k-points, 5 steps): 14 s on 16 vCPUs (AMD EPYC).", "r²SCAN+rVV10 single point with band energies (10 atoms, 200 k-points, bands at 106 k-points): 12 s on 16 vCPUs (AMD EPYC).", "r²SCAN+rVV10 single point with density of states (10 atoms, 81 k-points, 648-point k-mesh for the density of states): 8 s on 16 vCPUs (AMD EPYC).", "r²SCAN+rVV10+SOC single point with density of states (10 atoms, 81 k-points, 648-point k-mesh for the density of states): 23 s on 16 vCPUs (AMD EPYC).", "Together these used 32 vCPU-minutes."]}}